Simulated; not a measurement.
{"formula": "BaCo2(P2O7)2", "space_group": "P-1", "property": "dielectric response", "method": {"name": "r²SCAN+U (U = 2.3 eV on Co) finite displacements for the vibrations and the Born charges, by forces and Berry phases, and HSE06 perturbation theory for the electronic permittivity, at 0 K, in its magnetic order", "program": "dft", "known_error": "In our tests of this method on magnetic insulators in which HSE06 gave a value, most of them with a U, the electronic permittivity was typically 5% from the measured one (12 crystals, whose mean errors reached 10%), and the static one typically 7% (15, many measured at room temperature, whose mean errors reached 21%)."}, "notes": ["Perturbation theory here doesn't take r²SCAN with spin, so the electronic permittivity is HSE06's, on the same structure.", "The indices and the reflectance, at normal incidence, hold well below the gap and above the vibrations, and the polarisability is by Clausius and Mossotti's relation. A single permittivity is a mean over directions, and the single index and the reflectance follow from the mean electronic permittivity. The principal indices are listed lowest first, and the birefringence is their spread.", "Tensors have x along a and y in the plane of a and b, and a Born tensor is that of the atom at its site's listed position, with a row for each direction of the field. An element's sites are numbered in the structure's order.", "The listed frequencies are harmonic, at Γ and transverse, with each degenerate set given once. Stability away from Γ wasn't calculated.", "The remaining notes are on the crystal's structure and ground state.", "In our tests on oxides, the gap in r²SCAN with a U missed measured ones by 0.5 eV on average, and was about as often too wide as too narrow.", "r²SCAN+U can choose the wrong magnetic order, or give one to a crystal that really has none."], "values": {"static_permittivity": 9.34, "electronic_permittivity": 3.18, "ionic_permittivity": 6.16, "refractive_index": 1.78, "principal_refractive_indices": [1.74, 1.799, 1.815], "birefringence": 0.075, "reflectance_below_the_gap": 0.079, "electronic_polarisability_Å3_per_formula_unit": 28.1, "static_permittivity_tensor": [[10.2, -0.11, -0.52], [-0.11, 8.44, -0.91], [-0.52, -0.91, 9.37]], "electronic_permittivity_tensor": [[3.21, -0.09, 0.04], [-0.09, 3.07, 0.01], [0.04, 0.01, 3.27]], "born_charges_e": [{"site": "Ba", "mean": 2.87, "tensor": [[2.88, 0.11, 0.38], [0.05, 3.13, 0.04], [0.54, 0, 2.61]]}, {"site": "Co", "mean": 3.98, "tensor": [[4.13, -0.52, -0.27], [-0.15, 3.63, 0], [0.48, -0.02, 4.19]]}, {"site": "P1", "mean": 4.0, "tensor": [[4.95, 0.3, 0.32], [0.19, 3.22, -0.24], [-0.68, 1.01, 3.82]]}, {"site": "P2", "mean": 4.11, "tensor": [[2.99, -0.07, 0.25], [-0.48, 4.47, 0.52], [-0.93, -0.88, 4.88]]}, {"site": "O1", "mean": -1.99, "tensor": [[-3.44, -0.83, -0.5], [-0.42, -1.31, -0.06], [-0.46, -0.25, -1.22]]}, {"site": "O2", "mean": -1.9, "tensor": [[-1.53, 0.26, -0.02], [0.23, -1.35, -0.29], [0.14, -0.87, -2.83]]}, {"site": "O3", "mean": -1.77, "tensor": [[-1.86, -0.83, 0.34], [-0.84, -1.86, 0.52], [0.76, 0.78, -1.61]]}, {"site": "O4", "mean": -1.88, "tensor": [[-1.5, 0.55, -0.43], [0.63, -2.56, 0.21], [-0.43, 0.34, -1.59]]}, {"site": "O5", "mean": -1.93, "tensor": [[-3.2, 0.67, 0.19], [0.36, -1.4, 0.17], [0.63, -0.05, -1.21]]}, {"site": "O6", "mean": -2.0, "tensor": [[-1.11, 0.35, -0.06], [0.39, -3.28, -0.8], [0.02, -0.39, -1.62]]}, {"site": "O7", "mean": -2.04, "tensor": [[-0.87, 0.06, -0.01], [0.07, -1.12, -0.06], [0.2, 0.34, -4.12]]}], "infrared_active_frequencies_cm-1": [57, 102, 123, 173, 187, 193, 225, 242, 246, 277, 294, 308, 324, 354, 378, 420, 481, 497, 535, 563, 573, 610, 757, 916, 996, 1014, 1046, 1066, 1098, 1204], "permittivity_that_each_adds": [1.03, 0.71, 0.38, 0.06, 0.06, 0.18, 0.07, 0.18, 0.25, 0.9, 0.1, 0.48, 0.13, 0.21, 0.14, 0.0, 0.04, 0.04, 0.24, 0.03, 0.08, 0.01, 0.03, 0.15, 0.02, 0.16, 0.14, 0.13, 0.19, 0.04], "other_optical_frequencies_cm-1": [100, 119, 143, 166, 169, 200, 216, 221, 235, 282, 300, 321, 343, 361, 397, 437, 498, 509, 542, 556, 586, 613, 770, 908, 993, 1001, 1027, 1064, 1098, 1120], "highest_polar_longitudinal_frequency_cm-1": 1265}, "structure": {"cell": {"a": 6.124, "b": 6.25, "c": 7.849, "alpha": 96.1, "beta": 102.14, "gamma": 105.28}, "sites": [["Ba", "1a", 0, 0, 0], ["Co", "2i", 0.379, 0.6907, 0.2278], ["P", "2i", 0.1824, 0.4655, 0.8083], ["P", "2i", 0.4841, 0.2468, 0.3349], ["O", "2i", 0.0659, 0.6843, 0.2652], ["O", "2i", 0.2141, 0.6436, 0.9671], ["O", "2i", 0.2565, 0.5991, 0.6564], ["O", "2i", 0.3113, 0.3624, 0.2421], ["O", "2i", 0.3369, 0.3107, 0.8478], ["O", "2i", 0.4361, 0.0222, 0.2176], ["O", "2i", 0.475, 0.232, 0.5234]], "relaxed_in": "r²SCAN+U (U = 2.3 eV on Co)", "starting_structure": "a guess, made by putting other elements into another crystal's structure, and relaxing or resizing it with learned potentials"}, "ground_state": {"method": "r²SCAN+U", "program": "dft", "energy_above_hull_meV_per_atom": 13, "magnetic_order": "antiferromagnetic", "kind_of_order_is_decided_in_this_method": false}, "notes_on_the_results": {"notes": ["Of the 6.16 that the ions add to the mean permittivity, 1.03 comes from the vibration at 57 cm⁻¹ (kinetic energy 77% Ba and 11% O), 0.90 from that at 277 cm⁻¹ (51% Co and 41% O) and 0.71 from that at 102 cm⁻¹ (75% Ba and 15% O). The polar vibrations' mean frequency, weighted by what each adds and taken over inverse squares, is 117 cm⁻¹.", "The lowest optical vibration's kinetic energy is 77% Ba and 11% O, and the highest one's 62% O and 38% P.", "The structure's symmetry forbids piezoelectricity.", "For comparison, the crystal was relaxed again and calculated wholly in PBEsol, with a U of 3.32 eV on Co. Its volume there is 0.1% smaller. Its gap on the k-mesh is then 1.25 eV. That gives a mean electronic permittivity of 4.31 and a static one of 11.4, with the lowest vibration at 55 cm⁻¹. That relaxation, and any run in PBEsol with phonons or Berry phases, count in this record's times, but not in its values."]}, "run_times": {"this_property": ["r²SCAN+U finite-difference Γ-point phonons with their ground state (42 atoms, 32 k-points, spin-polarised): 3.6 h on 16 vCPUs (Intel Xeon).", "r²SCAN+U single point with Berry-phase polarisation, 64 runs (42 atoms, 48 k-points, spin-polarised): 40 s to 2.8 min each on 16 vCPUs, summing to 83 min.", "HSE06 single point (42 atoms, 8 k-points, spin-polarised): 18 min on 16 vCPUs (AMD EPYC).", "HSE06 DFPT permittivity and Born charges with their ground state (42 atoms, 8 k-points, further k-points of its own for the field's response, spin-polarised): 13 min on 32 vCPUs (AMD EPYC).", "PBEsol+U single point, 3 runs (42 atoms, spin-polarised): from 11 s (18 k-points) to 1.7 min (75 k-points) on 16 vCPUs, summing to 2.2 min.", "PBEsol+U search for the lowest filling of the orbitals (42 atoms, 6 k-points, spin-polarised, light settings): 3.0 min on 4 vCPUs (Intel Xeon).", "PBEsol+U relaxation (42 atoms, 18 k-points, spin-polarised, 6 steps): 45 s on 16 vCPUs (Intel Xeon).", "PBEsol+U single point with band energies, 2 runs (42 atoms, 75 k-points, spin-polarised): 3.2 min (bands at 83 k-points) and 3.6 min (bands at 108 k-points) on 16 vCPUs (Intel Xeon).", "PBEsol+U DFPT Γ-point phonons, permittivity and Born charges with their ground state (42 atoms, 48 k-points, 4×4×4 k-mesh for the field's response in a reduced basis, spin-polarised): 7.0 h on 32 vCPUs (Intel Xeon).", "Together these used 319 vCPU-hours."]}}